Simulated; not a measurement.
{"formula": "MgSnN2", "space_group": "I-42d", "property": "lattice thermal conductivity", "of": {"temperature_K": 600}, "method": {"name": "the phonons' Boltzmann equation with three-phonon, four-phonon and isotope scattering, and wave-like tunnelling between branches, on forces from r²SCAN", "program": "The DFT code, phono3py 4.13 and FourPhonon 1.3, with our own scripts for the force constants", "known_error": "In our test of r²SCAN near 300 K on 44 crystals that are bonded in three dimensions, it lay typically 13% above single crystals' measured values and 50% above polycrystals', and one in ten was off by a factor of 2."}, "notes": ["The crystal is taken as perfectly ordered, and any mixing of its elements on one kind of site, as in a solid solution, would usually lower the conductivity, and greatly if their masses differ widely.", "The conductivity is a mean over directions, for the perfect lattice as it is at 0 K, whether or not that survives to this temperature.", "The force constants were fitted to the forces in 140 randomly displaced supercells, with Born charges found by perturbation theory with r²SCAN.", "The strongest bonds set the cubic forces' share, which says little of a loosely held atom.", "The carriers' medians are weighted by the heat that each mode carries, and that of the free path needn't be the product of the other two. These medians follow whichever modes still carry the heat, so more scattering can raise them.", "Branches are counted from the lowest at each wavevector.", "The phonons' mesh has 1,210 wavevectors, and a listed mode's share of the heat is that of all its equivalent wavevectors together. The modes nearest Γ also stand for the longer waves that the mesh misses, so their shares, and those of the lowest frequencies, depend on the mesh.", "Tunnelling between branches is in the conductivity, and is left out of the shares of the heat and of the medians.", "The grains' walls are taken to scatter every phonon. The values by axis within one grain have the bulk crystal's tunnelling.", "Wavevectors q are in the reciprocal axes of the conventional cell.", "The values leave out spin–orbit coupling.", "The remaining notes are on the crystal's structure and ground state.", "The gap in r²SCAN is typically 20 to 30% too narrow, by our tests."], "structure": {"cell": {"a": 4.83, "c": 9.564}, "sites": [["Mg", "4a", 0, 0, 0], ["Sn", "4b", 0, 0, 0.5], ["N", "8d", 0.254, 0.25, 0.125]], "relaxed_in": "r²SCAN", "starting_structure": "a calculated one from the Open Quantum Materials Database"}, "values": {"conductivity_W_per_m_K": 23, "conductivity_by_axis_W_per_m_K": {"a": 21, "b": 21, "c": 26}, "isotopically_pure_conductivity_W_per_m_K": 24, "conductivity_in_100_nm_grains_W_per_m_K": 11, "conductivity_by_axis_within_one_100_nm_grain_W_per_m_K": {"a": 10, "b": 10, "c": 12}, "frequency_below_which_heat_is_carried_in_100_nm_grains_cm-1": {"50%": 96, "90%": 250}, "percent_of_heat_by_the_lowest_three_branches_in_100_nm_grains": 73, "lattice_thermal_diffusivity_mm2_per_s": 8.4, "isochoric_heat_capacity_MJ_per_m3_K": 2.72, "heat_carriers": {"median_free_path_nm": 110, "median_speed_km_per_s": 3.8, "median_lifetime_ps": 26, "percent_of_heat_capacity_that_carries_half_the_heat": 0.86}, "frequency_below_which_heat_is_carried_cm-1": {"50%": 73, "90%": 161}, "percent_of_heat_by_frequency_cm-1": {"0 to 25": 6, "25 to 50": 26, "50 to 75": 21, "75 to 100": 23, "100 to 125": 10, "125 to 150": 3, "150 to 175": 4, "175 to 200": 2, "200 to 225": 0, "225 to 250": 1, "over 250": 5}, "percent_of_heat_by_branch": {"1": 31, "2": 32, "3": 23, "4": 3, "5": 2, "6": 2, "7 to 24": 6}, "modes_that_carry_the_most_heat": [{"branch": 1, "at": "q = (1/11, 0, 0)", "equivalent_wavevectors": 4, "frequency_cm-1": 25, "speed_km_per_s": 4.0, "lifetime_ps": 280, "percent_of_heat": 4.3}, {"branch": 2, "at": "q = (1/11, 0, 0)", "equivalent_wavevectors": 4, "frequency_cm-1": 27, "speed_km_per_s": 4.2, "lifetime_ps": 240, "percent_of_heat": 4.0}, {"branch": 3, "at": "q = (1/11, 0, 1/5)", "equivalent_wavevectors": 8, "frequency_cm-1": 64, "speed_km_per_s": 6.5, "lifetime_ps": 53, "percent_of_heat": 3.8}, {"branch": 3, "at": "q = (1/11, 0, 0)", "equivalent_wavevectors": 4, "frequency_cm-1": 37, "speed_km_per_s": 5.8, "lifetime_ps": 94, "percent_of_heat": 3.0}, {"branch": 1, "at": "q = (0, 0, 1/5)", "equivalent_wavevectors": 2, "frequency_cm-1": 29, "speed_km_per_s": 4.2, "lifetime_ps": 270, "percent_of_heat": 2.5}, {"branch": 2, "at": "q = (0, 0, 1/5)", "equivalent_wavevectors": 2, "frequency_cm-1": 29, "speed_km_per_s": 4.2, "lifetime_ps": 270, "percent_of_heat": 2.5}, {"branch": 2, "at": "q = (1/11, 0, 1/5)", "equivalent_wavevectors": 8, "frequency_cm-1": 43, "speed_km_per_s": 4.4, "lifetime_ps": 71, "percent_of_heat": 2.4}, {"branch": 3, "at": "q = (0, 0, 1/5)", "equivalent_wavevectors": 2, "frequency_cm-1": 42, "speed_km_per_s": 6.0, "lifetime_ps": 120, "percent_of_heat": 2.4}], "heat_capacity_weighted_anharmonic_linewidth_percent_of_frequency": 0.9, "cubic_forces_at_classical_thermal_displacements_percent_of_harmonic": 23, "four_phonon_percent_of_heat_carrying_phonons_scattering": 6, "tunnelling_percent_of_conductivity": 1}, "ground_state": {"method": "r²SCAN", "program": "dft", "energy_above_hull_meV_per_atom": 21, "magnetic_order": "none"}, "notes_on_the_results": {"notes": ["The conductivity would be 7% higher without four-phonon scattering, and 1% lower in the relaxation-time approximation.", "Our own correction for the longest sound waves, which phono3py's mesh samples poorly, gives 13% of the conductivity.", "By the fitted force constants, the lowest optical mode at Γ is 168 cm⁻¹, moving the atoms mostly perpendicular to c, with 88% of its kinetic energy on Sn; and the lowest mode of the waves that double the cell, at q = (1/2, 0, 1/2), is 94 cm⁻¹, with 87% of its kinetic energy on Sn.", "A separate calculation of its harmonic spectrum, by frozen waves, found no imaginary mode at its own wavevectors.", "The remaining notes are on the crystal's structure and ground state.", "The crystal lies 21 meV per atom above another structure of this formula, one from the Materials Project in space group Pna2_1."]}, "run_times": {"this_property": ["Drawing of randomly displaced supercells: 1 s on 4 vCPUs (Intel Xeon).", "r²SCAN single point, 134 runs: from 11 s (24 atoms, 18 k-points) to 32 s (40 atoms, 12 k-points) on 4 vCPUs (AMD EPYC), summing to 46 min.", "r²SCAN single point, 10 runs: from 10 s (24 atoms, 48 k-points) to 21 s (40 atoms, 36 k-points) on 16 vCPUs (AMD EPYC), summing to 2.2 min.", "r²SCAN DFPT permittivity and Born charges with their ground state (8 atoms, 200 k-points, further k-points of its own for the field's response): 23 s on 16 vCPUs (AMD EPYC).", "phono3py and FourPhonon, phonon Boltzmann transport with three-phonon scattering and randomly sampled four-phonon processes, after a fit of force constants to given forces (8 atoms, 1,210 three-phonon q-points): 3.1 min on 16 vCPUs (AMD EPYC).", "Together these used 4.6 vCPU-hours."]}}